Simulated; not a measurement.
{"material": "amorphous SiO₂/largely crystalline HfO₂ with an oxide layer of 75% Sr and 25% Mo", "family": "dipole layers between amorphous silica and largely crystalline hafnia", "design": {"dopant": "Sr", "codopant": "Mo", "share": 25}, "added_cations_1e14_per_cm2": {"Mo": 1.81, "Sr": 5.44}, "method": "Learned potentials made this structure. NEP89 quenched the two films, and PET-MAD relaxed them, and then, with every mass set to 25 u, melted the middle of the stack at 5000 K, held it at 3200 K for 4.5 ps, cooled it to 1400 K in 9 ps and then to 100 K, and relaxed it. r²SCAN at 500 eV (PAW, Γ point, dipole correction) then relaxed it for up to 12 steps, towards 0.12 eV/Å. Atoms tagged 0 stayed where the potentials put them, and those tagged 2 moved as one body. The undoped stacks' and crystalline oxides' values were calculated beforehand in the DFT code, with the same PAW files. A threshold shift is the vacuum step of a blank, which is the same stack with a layer of HfO₂, less this stack's.", "check_against_measurements": "This method missed its check: for six elements, differences between mean shifts were 0.32 V off, where 0.25 was allowed and predicting no change gives 0.44. That supports a large change's direction, and not its size. The other quantities are unchecked. No measured shift was compared for Mo. Measured with Sr alone, in other stacks: the most negative of five caps of unknown dose (Kirsch et al., Applied Physics Letters, 2008), whose shifts were 0.25 to 0.6 V in size (Sivasubramani et al., VLSI Symposium 2007).", "limits": "There is no silicon channel, gate metal or fixed charge, and the layer was put at the interface by hand. The potentials have no explicit long-range electrostatics. PET-MAD's energies favour large dipoles more than r²SCAN's do, so it probably exaggerates differences between layers. The slab's free faces can set its gap. The melt's height is fixed by an assumed volume for each oxide, which the added thickness mostly repeats.", "note": "This is one small glass. Its step scatters from glass to glass by 0.6 to 1.2 V, depending on the layer, so only the mean of many is a prediction. A state's shares are as the DFT code divides it among the atoms, and another division would give other shares.", "zero_of_the_shifts": "The blank only adds HfO₂ to HfO₂, which should shift nothing, yet its vacuum step lies 0.26 ± 0.05 V from that of the stack with no layer, for an unknown cause. So the zero of these shifts is unsure by about that much, and those from the blank were mostly more negative than the measured ones.", "threshold_shift_of_all_cells_V": {"mean": -0.851, "standard_error": 0.081, "cells": 127, "mean_from_the_stack_with_no_layer": -0.588}, "r2SCAN": {"vacuum_step_hafnia_less_silica_eV": -0.931, "slab_gap_eV": 2.314, "highest_filled_state_shares": {"O": 0.95, "Si": 0.01, "Hf": 0.03, "Mo": 0.0, "Sr": 0.0}, "lowest_empty_state_shares": {"O": 0.4, "Si": 0.02, "Hf": 0.0, "Mo": 0.57, "Sr": 0.01}, "threshold_shift_V": -0.359, "largest_force_left_eV_per_angstrom": 0.1, "dopants": {"Mo": {"effective_coordination_number": 4.08, "oxygen_bond_angstrom": 1.804, "share_of_its_oxygens_on_Si": 0.22, "share_of_its_oxygens_on_Hf": 0.44}, "Sr": {"effective_coordination_number": 5.37, "oxygen_bond_angstrom": 2.542, "share_of_its_oxygens_on_Si": 0.41, "share_of_its_oxygens_on_Hf": 0.63}}, "Si_O_Si_bridges": 40, "oxygens_on_one_Si": 16, "O_O_bonds": 0}, "structure_from_the_learned_potentials": {"cell_angstrom": [10.5, 10.5, 30.0], "elements": "O Si O Si O O O Si Si Si Si O O O O O O O Si O O O O O O O O Si Si O O O Si Si Si Si O O O O O Si O Si Si O O Si O O O Si Si Si O O Si O O O O O O O O O O Si Si O O Si O O O Hf Hf O O O O Hf Hf O O Hf O O O Hf Hf O Hf O O O O O O Hf Hf Hf O Hf Hf O O O O O O O O O Hf Hf Hf O O O O Hf Hf O O O Hf O O Hf O Hf Hf O Hf O O O O Hf O O O O Mo Sr O Sr O O Mo O O O Sr Sr Sr O O O O Sr O O", "tags": "00011100100010000111001100100010110000110000111000011111110011111011111012211122112222122111112111222211121111111112222122222211112121212212222211111111111111111111", "positions_angstrom": [[5.39, 8.342, 6.037], [2.246, 3.444, 6.121], [2.34, 6.485, 8.105], [4.606, 8.564, 13.866], [9.139, 5.199, 10.936], [3.1, 0.057, 11.036], [1.194, 2.421, 5.403], [0.856, 8.887, 6.619], [7.812, 4.427, 10.298], [4.861, 2.137, 6.735], [2.404, 6.354, 6.476], [0.125, 1.775, 7.728], [9.651, 9.546, 10.574], [1.341, 10.381, 6.182], [5.27, 7.155, 8.353], [6.27, 3.005, 6.747], [5.158, 4.375, 8.596], [3.236, 3.792, 10.106], [1.927, 1.16, 11.283], [2.616, 4.322, 16.35], [3.773, 2.955, 5.828], [7.704, 4.504, 8.631], [8.721, 10.221, 12.882], [3.902, 4.623, 12.563], [3.962, 6.274, 6.107], [1.108, 8.76, 8.217], [2.476, 8.052, 10.308], [6.443, 4.4, 7.6], [5.823, 9.786, 6.651], [7.312, 9.922, 6.062], [7.31, 0.393, 10.405], [1.628, 7.661, 5.881], [1.104, 4.13, 15.823], [6.854, 1.764, 11.142], [0.986, 2.712, 8.708], [5.941, 8.342, 9.208], [6.418, 5.698, 6.608], [5.719, 9.681, 8.279], [3.839, 8.27, 15.232], [3.44, 8.636, 12.693], [4.353, 1.982, 8.287], [0.433, 1.247, 6.225], [5.031, 0.62, 6.177], [8.786, 10.09, 6.614], [8.716, 8.757, 16.365], [5.008, 8.618, 10.532], [5.872, 4.365, 14.212], [1.553, 7.498, 9.118], [9.752, 8.802, 6.352], [9.444, 0.815, 5.763], [1.853, 4.984, 5.786], [2.769, 4.013, 11.647], [0.175, 5.116, 10.381], [3.527, 8.977, 11.114], [0.652, 0.62, 12.083], [2.513, 2.433, 12.165], [10.088, 9.859, 12.137], [6.523, 5.059, 11.122], [0.121, 3.906, 9.356], [8.699, 10.322, 8.23], [7.504, 8.356, 9.611], [7.718, 5.964, 13.314], [6.649, 1.636, 12.725], [0.392, 6.601, 9.797], [1.522, 1.727, 9.844], [2.088, 3.343, 7.72], [1.288, 4.819, 11.561], [8.31, 9.814, 9.716], [4.543, 3.124, 9.422], [7.975, 2.879, 10.72], [0.385, 8.682, 12.854], [5.295, 6.881, 6.751], [0.587, 5.526, 15.089], [7.758, 0.499, 24.593], [7.43, 9.249, 22.779], [4.845, 5.877, 20.45], [7.066, 3.372, 19.296], [2.914, 9.136, 19.143], [10.198, 0.504, 24.542], [4.901, 9.255, 22.583], [8.878, 10.136, 17.238], [7.634, 0.389, 18.721], [1.067, 3.999, 23.068], [2.507, 3.998, 24.595], [4.948, 7.504, 24.541], [8.903, 5.749, 24.168], [5.867, 4.204, 20.745], [7.758, 3.999, 24.597], [2.18, 2.249, 22.78], [10.18, 2.099, 20.501], [9.991, 1.733, 16.617], [5.34, 7.107, 13.42], [7.386, 0.279, 14.224], [8.069, 5.246, 19.052], [2.508, 0.498, 24.594], [8.981, 0.478, 20.337], [1.682, 7.196, 17.204], [0.824, 7.616, 21.037], [7.43, 2.25, 22.781], [3.652, 5.748, 24.169], [3.653, 9.247, 24.168], [6.317, 4.0, 23.069], [8.678, 3.488, 20.613], [9.657, 5.334, 20.491], [10.401, 6.378, 16.944], [2.18, 9.249, 22.78], [5.56, 6.287, 18.572], [0.199, 6.069, 18.955], [8.334, 2.212, 18.044], [0.749, 3.955, 20.876], [1.079, 0.56, 20.861], [7.693, 9.061, 19.504], [5.677, 0.044, 17.937], [6.517, 1.545, 19.987], [1.763, 7.514, 19.267], [1.066, 0.499, 23.069], [8.904, 2.25, 24.17], [10.198, 4.004, 24.538], [10.152, 2.256, 22.584], [8.749, 7.161, 20.667], [7.758, 7.499, 24.594], [1.068, 7.499, 23.066], [8.903, 9.249, 24.169], [2.507, 7.498, 24.592], [10.152, 9.258, 22.582], [10.151, 5.758, 22.583], [7.313, 7.117, 19.128], [3.535, 1.428, 15.988], [7.575, 9.044, 15.291], [9.628, 9.001, 20.56], [2.18, 5.748, 22.78], [1.615, 0.217, 18.691], [6.317, 7.499, 23.068], [0.719, 2.685, 15.257], [6.317, 0.498, 23.068], [5.371, 3.094, 17.846], [7.43, 5.748, 22.782], [10.199, 7.504, 24.539], [3.039, 5.954, 19.634], [3.653, 2.248, 24.17], [4.902, 2.255, 22.586], [4.948, 4.003, 24.541], [4.948, 0.501, 24.54], [4.901, 5.758, 22.584], [6.097, 5.521, 12.954], [1.602, 9.279, 15.028], [6.039, 7.387, 20.89], [3.958, 6.296, 16.602], [8.455, 7.427, 17.371], [10.035, 8.064, 15.651], [4.898, 1.501, 17.081], [6.074, 1.45, 15.712], [0.5, 1.996, 18.676], [8.77, 1.335, 15.178], [4.489, 2.27, 13.813], [4.542, 10.449, 20.241], [10.045, 6.582, 13.251], [0.28, 9.051, 18.964], [0.053, 4.262, 17.116], [5.489, 9.887, 13.766], [0.951, 0.3, 16.801], [2.24, 3.716, 18.74], [3.331, 1.34, 18.625], [5.438, 2.394, 10.566]]}, "structure_after_r2SCAN": {"cell_angstrom": [10.5, 10.5, 30.0], "elements": "O Si O Si O O O Si Si Si Si O O O O O O O Si O O O O O O O O Si Si O O O Si Si Si Si O O O O O Si O Si Si O O Si O O O Si Si Si O O Si O O O O O O O O O O Si Si O O Si O O O Hf Hf O O O O Hf Hf O O Hf O O O Hf Hf O Hf O O O O O O Hf Hf Hf O Hf Hf O O O O O O O O O Hf Hf Hf O O O O Hf Hf O O O Hf O O Hf O Hf Hf O Hf O O O O Hf O O O O Mo Sr O Sr O O Mo O O O Sr Sr Sr O O O O Sr O O", "tags": "00011100100010000111001100100010110000110000111000011111110011111011111012211122112222122111112111222211121111111112222122222211112121212212222211111111111111111111", "positions_angstrom": [[5.39, 8.342, 6.037], [2.246, 3.444, 6.121], [2.34, 6.485, 8.105], [4.699, 8.384, 13.762], [9.14, 5.179, 10.922], [3.138, 0.053, 11.049], [1.194, 2.421, 5.403], [0.856, 8.887, 6.619], [7.818, 4.381, 10.296], [4.861, 2.137, 6.735], [2.404, 6.354, 6.476], [0.125, 1.775, 7.728], [9.701, 9.507, 10.496], [1.341, 10.381, 6.182], [5.27, 7.155, 8.353], [6.27, 3.005, 6.747], [5.158, 4.375, 8.596], [3.237, 3.753, 10.08], [1.944, 1.14, 11.282], [2.796, 3.804, 15.823], [3.773, 2.955, 5.828], [7.704, 4.504, 8.631], [8.752, 10.143, 12.765], [3.95, 4.629, 12.472], [3.962, 6.274, 6.107], [1.108, 8.76, 8.217], [2.481, 8.057, 10.294], [6.443, 4.4, 7.6], [5.823, 9.786, 6.651], [7.312, 9.922, 6.062], [7.32, 0.361, 10.402], [1.628, 7.661, 5.881], [1.226, 3.619, 15.477], [6.864, 1.726, 11.152], [0.986, 2.712, 8.708], [5.941, 8.342, 9.208], [6.418, 5.698, 6.608], [5.719, 9.681, 8.279], [4.012, 7.867, 15.096], [3.458, 8.559, 12.673], [4.353, 1.982, 8.287], [0.433, 1.247, 6.225], [5.031, 0.62, 6.177], [8.786, 10.09, 6.614], [8.805, 8.287, 16.138], [5.015, 8.623, 10.525], [5.579, 4.491, 14.394], [1.553, 7.498, 9.118], [9.752, 8.802, 6.352], [9.444, 0.815, 5.763], [1.853, 4.984, 5.786], [2.782, 3.991, 11.614], [0.183, 5.116, 10.372], [3.537, 8.968, 11.104], [0.705, 0.517, 12.07], [2.517, 2.429, 12.163], [10.135, 9.761, 12.069], [6.514, 4.968, 11.111], [0.121, 3.906, 9.356], [8.699, 10.322, 8.23], [7.507, 8.342, 9.598], [7.695, 5.552, 13.382], [6.641, 1.567, 12.734], [0.388, 6.599, 9.787], [1.512, 1.722, 9.852], [2.088, 3.343, 7.72], [1.314, 4.812, 11.534], [8.325, 9.792, 9.709], [4.566, 3.11, 9.422], [7.999, 2.836, 10.727], [0.379, 8.529, 12.754], [5.295, 6.881, 6.751], [0.555, 4.997, 14.83], [7.846, -0.048, 24.372], [7.517, 8.702, 22.558], [4.93, 5.33, 20.235], [7.144, 2.853, 19.115], [2.999, 8.541, 18.908], [10.286, -0.043, 24.321], [4.989, 8.709, 22.362], [9.004, 9.63, 17.039], [7.766, -0.126, 18.504], [1.155, 3.452, 22.847], [2.595, 3.451, 24.374], [5.036, 6.957, 24.32], [8.991, 5.202, 23.947], [5.98, 3.683, 20.566], [7.845, 3.452, 24.376], [2.268, 1.702, 22.559], [10.239, 1.589, 20.288], [10.174, 1.332, 16.481], [5.535, 7.092, 13.069], [7.425, 0.074, 14.152], [8.166, 4.712, 18.815], [2.596, -0.049, 24.373], [9.079, -0.066, 20.124], [1.786, 6.583, 16.958], [0.906, 7.045, 20.803], [7.518, 1.704, 22.56], [3.74, 5.202, 23.948], [3.741, 8.701, 23.947], [6.405, 3.454, 22.848], [8.751, 2.986, 20.45], [9.748, 4.809, 20.287], [10.487, 5.838, 16.707], [2.268, 8.702, 22.559], [5.643, 5.746, 18.36], [0.239, 5.542, 18.703], [8.503, 1.732, 17.942], [0.837, 3.423, 20.638], [1.143, 0.007, 20.642], [7.764, 8.536, 19.277], [5.814, -0.491, 17.671], [6.601, 1.002, 19.749], [1.84, 6.931, 19.028], [1.154, -0.048, 22.848], [8.991, 1.703, 23.949], [10.286, 3.458, 24.318], [10.24, 1.71, 22.363], [8.82, 6.63, 20.446], [7.846, 6.952, 24.373], [1.155, 6.953, 22.845], [8.991, 8.702, 23.948], [2.595, 6.951, 24.371], [10.239, 8.712, 22.362], [10.239, 5.211, 22.362], [7.402, 6.583, 18.9], [3.606, 0.895, 15.882], [7.737, 8.681, 15.011], [9.72, 8.458, 20.344], [2.268, 5.201, 22.559], [1.711, -0.335, 18.549], [6.405, 6.952, 22.847], [0.831, 2.151, 14.972], [6.404, -0.048, 22.847], [5.335, 2.636, 17.772], [7.518, 5.202, 22.561], [10.286, 6.958, 24.318], [3.109, 5.388, 19.447], [3.74, 1.702, 23.949], [4.99, 1.708, 22.365], [5.035, 3.456, 24.32], [5.036, -0.046, 24.319], [4.989, 5.211, 22.364], [6.042, 5.375, 12.953], [1.737, 8.861, 14.884], [6.098, 6.867, 20.656], [4.164, 5.78, 16.303], [8.485, 6.933, 17.098], [10.151, 7.585, 15.473], [4.955, 1.009, 16.992], [6.129, 1.192, 15.623], [0.646, 1.488, 18.502], [8.787, 1.05, 15.172], [4.43, 2.237, 13.958], [4.748, 9.679, 19.975], [9.948, 6.43, 13.205], [0.369, 8.492, 18.74], [0.32, 3.682, 16.889], [5.531, 9.729, 13.738], [1.07, -0.172, 16.647], [2.394, 3.175, 18.46], [3.465, 0.74, 18.498], [5.464, 2.372, 10.552]]}, "run_times": ["melt and quench of 2 cells with the learned potential PET-MAD, 64 runs (164 atoms): 2,013 to 4,847 s each on 4 vCPUs (AMD EPYC, Intel Xeon).", "r²SCAN relaxation, 128 runs (164 atoms): 104 to 1,006 s each on 16 vCPUs (AMD EPYC, Intel Xeon).", "HSE06 single point, 4 runs (164 atoms): 482 to 941 s each on 16 vCPUs (AMD EPYC, Intel Xeon)."]}